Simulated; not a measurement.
{"material": "amorphous Si₂₇Sb₈As₇Se₅₈", "family": "infrared chalcogenide glasses", "design": {"base": "Se", "second": "Si", "second_percent": 27, "third": "Sb", "third_percent": 8, "fourth": "As", "fourth_percent": 7}, "nominal_atomic_percent": {"As": 7.0, "Sb": 8.0, "Se": 58.0, "Si": 27.0}, "method": "One cell of this glass, which learned potentials quenched from the melt and DFT then relaxed. One cell's values scatter about the glass's. The melts were cooled under a load, which was chosen to bring six trial glasses near their measured densities. So fast a quench leaves more disorder than a real glass has, and the composition may really crystallise or unmix. VASP then calculated the cells in r²SCAN+rVV10 at one k-point, without spin. A cell counts as relaxed if no force is over 0.15 eV/Å. A learned potential proposes how the ions follow a strain or a field, and directions in which it slides are pinned. That can leave one cell's modulus a fifth too high. The moduli are Voigt's averages, an upper bound. Neighbours are counted within 0.4 Å of the sum of their covalent radii but not across four-membered rings, and their means are over the atoms. The mean bond length averages each kind of bond's median. The formation energy is from the elements' crystals and molecules, whose runs had their own cutoff and k-meshes, with no correction. The electrons' responses are plain r²SCAN's. The spectrum is of independent electrons on a finer mesh, with the empty bands raised by HSE06's shift. Tauc's line is fitted where α is 100,000 to 400,000 per cm. The index is at 1550 nm, from that spectrum alone. The index leaves out the defects' absorption, below the Tauc gap or under 0.25 eV in r²SCAN. A nearly gapless cell's index can be a fifth from the others'.", "check_against_measurements": {"summary": "Against measurements on chalcogenide films and glasses, this method's mean error, and its root-mean-square error in a change, were: density 3% low and 4% (32 cases, and 1 with no value); Young's modulus 14% low and 20% (32 cases); index 7% high and 11% (18 cases); dielectric constant κ 4% high and 24% (8 cases, and 2 with no value); Tauc gap 22% low and 29% (27 cases). Over amorphous materials of all sorts, they were 1% high and 2% for 50 bond lengths, and 1% high and 13% for 53 coordination numbers. Between like materials the Tauc gap did no better than predicting no change. There were too few cases to judge dielectric constant κ. No formation energy or thermal conductivity was compared.", "properties": {"density": {"bar": "met", "least_change_taken_as_resolved": "10%"}, "Young's modulus": {"bar": "missed, with an error in a change of 20%, against a bar of 13% and 44% for predicting no change", "least_change_taken_as_resolved": "22%"}, "refractive index": {"bar": "missed, with an error in a change of 11%, against a bar of 3.5% and 22% for predicting no change", "least_change_taken_as_resolved": "13%"}, "mean bond length": {"bar": "missed, with an error in a change of 2.7% among films, against a bar of 2% and 22% for predicting no change", "least_change_taken_as_resolved": "4%"}, "mean coordination number": {"bar": "missed, with an error in a change of 13% (15% among films), against a bar of 10% and 69% for predicting no change", "least_change_taken_as_resolved": "17%"}}, "failed": {"Tauc gap, between like materials": "an error in a change of 29%, against a bar of 9% and 24% for predicting no change"}}, "atoms_in_the_cell": {"As": 7, "Sb": 7, "Se": 58, "Si": 27}, "density_g_per_cm3": 3.684, "youngs_modulus_gpa": 15.155, "mean_coordination": 2.687, "mean_bond_length_angstrom": 2.357, "formation_energy_ev_per_atom": -0.312, "static_dielectric_constant": 7.461, "refractive_index": 2.372, "tauc_gap_ev": 2.163, "bulk_modulus_gpa": 12.608, "shear_modulus_gpa": 5.83, "electronic_dielectric_constant": 5.492, "hse06_gap_between_levels_at_gamma_ev": 1.092, "failures": [], "structure_from_the_learned_potential": {"cubic_cell_side_angstrom": 14.434, "positions_angstrom": {"As": [[5.325, 4.444, 13.727], [8.561, 10.486, 6.88], [0.453, 7.753, 9.322], [9.173, 12.389, 3.942], [2.676, 7.505, 8.14], [10.166, 12.207, 6.216], [4.928, 4.308, 5.13]], "Sb": [[8.492, 10.636, 9.581], [1.821, 11.258, 6.273], [7.107, 5.905, 0.692], [0.11, 10.97, 3.881], [14.229, 1.425, 10.177], [12.497, 9.342, 0.082], [8.864, 0.053, 6.727]], "Se": [[0.221, 10.169, 9.255], [4.625, 8.218, 1.371], [3.659, 13.979, 13.622], [9.723, 0.935, 11.657], [13.614, 8.531, 4.036], [12.79, 5.446, 1.876], [5.599, 1.66, 11.052], [1.825, 2.94, 11.028], [7.247, 9.467, 3.929], [8.109, 4.205, 11.471], [13.012, 13.242, 1.149], [6.457, 1.154, 4.352], [12.43, 9.794, 11.996], [3.964, 12.77, 10.372], [13.237, 4.793, 12.541], [0.33, 1.222, 13.523], [13.278, 7.344, 7.59], [1.539, 4.64, 7.588], [3.765, 2.162, 1.851], [4.019, 12.082, 5.114], [7.407, 1.461, 14.419], [10.703, 10.755, 2.966], [5.342, 11.924, 1.655], [6.297, 7.777, 12.032], [10.697, 0.954, 8.316], [0.467, 1.093, 7.679], [4.818, 5.352, 9.976], [10.356, 5.368, 8.134], [0.545, 12.441, 12.166], [7.524, 13.68, 8.831], [14.402, 1.988, 2.824], [7.985, 9.573, 0.515], [8.832, 4.094, 4.981], [9.483, 12.871, 0.215], [2.689, 1.36, 5.106], [1.604, 4.552, 0.195], [12.84, 3.465, 9.38], [4.537, 8.349, 5.272], [4.043, 9.139, 9.299], [10.346, 0.025, 3.538], [3.409, 10.282, 13.254], [1.853, 13.357, 2.209], [2.201, 6.096, 3.251], [9.635, 8.327, 10.062], [13.133, 4.056, 5.67], [0.407, 7.979, 0.126], [10.623, 12.054, 10.053], [7.006, 12.749, 12.286], [10.257, 8.828, 6.461], [11.401, 1.887, 0.668], [7.137, 3.043, 7.838], [10.863, 7.45, 13.792], [5.947, 5.661, 3.38], [7.257, 6.788, 7.351], [2.112, 10.053, 2.507], [9.886, 7.213, 3.104], [2.506, 6.932, 11.962], [9.274, 4.438, 0.778]], "Si": [[13.498, 1.034, 0.954], [4.416, 7.453, 10.766], [2.814, 12.317, 12.31], [9.047, 9.262, 2.53], [2.064, 1.074, 2.946], [4.469, 2.267, 4.013], [0.149, 10.284, 11.506], [6.227, 5.486, 11.778], [10.947, 14.197, 1.36], [9.59, 14.052, 9.777], [6.904, 3.046, 5.554], [14.165, 3.229, 7.541], [10.677, 6.188, 1.233], [6.72, 2.811, 12.71], [0.02, 5.821, 6.338], [3.438, 11.847, 2.956], [5.139, 14.031, 11.89], [6.205, 9.822, 1.936], [1.679, 8.912, 12.676], [14.08, 5.679, 0.006], [0.963, 7.322, 4.804], [8.444, 14.275, 13.188], [0.639, 3.405, 12.895], [9.365, 7.428, 8.018], [4.193, 7.174, 3.376], [2.397, 8.685, 6.08], [8.408, 4.825, 7.125]]}}, "structure_relaxed_by_dft": {"cubic_cell_side_angstrom": 14.466, "positions_angstrom": {"As": [[5.292, 4.584, 13.8], [8.41, 10.65, 6.922], [0.532, 7.726, 9.167], [9.153, 12.486, 3.953], [2.779, 7.451, 8.012], [10.045, 12.373, 6.269], [4.688, 4.204, 5.626]], "Sb": [[8.337, 10.71, 9.652], [1.913, 11.074, 6.116], [7.121, 6.073, 0.711], [0.211, 10.908, 3.726], [14.001, 1.501, 10.144], [12.515, 9.252, 14.449], [8.832, 0.26, 6.838]], "Se": [[0.516, 10.163, 9.316], [4.724, 8.175, 1.326], [3.648, 14.014, 13.709], [9.704, 1.03, 11.762], [13.774, 8.444, 3.759], [12.853, 5.357, 1.816], [5.558, 1.775, 11.181], [1.699, 2.865, 10.945], [7.329, 9.411, 3.921], [8.102, 4.312, 11.612], [12.975, 13.266, 1.129], [6.365, 1.099, 4.793], [12.513, 9.685, 11.91], [3.983, 12.876, 10.441], [13.288, 4.836, 12.514], [0.234, 1.188, 13.487], [13.494, 7.688, 7.271], [1.425, 4.725, 7.558], [3.871, 2.144, 2.179], [4.101, 11.909, 4.989], [7.384, 1.57, 0.067], [10.756, 10.848, 3.066], [5.43, 11.87, 1.579], [6.259, 7.867, 12.038], [10.774, 0.852, 8.474], [0.251, 1.217, 7.669], [4.857, 5.399, 9.958], [10.486, 5.595, 8.042], [0.548, 12.448, 12.217], [7.486, 13.84, 8.913], [0.039, 1.893, 2.82], [8.119, 9.621, 0.532], [8.702, 4.046, 5.102], [9.4, 12.999, 0.331], [2.545, 1.046, 5.221], [1.627, 4.478, 0.115], [12.718, 3.628, 9.389], [4.665, 8.104, 5.165], [4.172, 9.124, 9.094], [10.364, 0.082, 3.607], [3.462, 10.278, 13.194], [1.897, 13.298, 2.135], [2.324, 5.938, 3.098], [9.579, 8.457, 10.081], [13.048, 4.174, 5.636], [0.441, 7.953, 0.111], [10.428, 12.078, 10.385], [7.017, 12.898, 12.348], [10.143, 9.042, 6.47], [11.444, 1.945, 0.789], [7.34, 3.117, 8.123], [10.906, 7.357, 13.764], [6.047, 5.268, 3.063], [7.276, 6.816, 7.42], [2.197, 9.963, 2.346], [10.208, 7.346, 3.109], [2.492, 6.996, 11.797], [9.275, 4.467, 0.928]], "Si": [[13.531, 1.02, 0.961], [4.471, 7.524, 10.67], [2.829, 12.355, 12.363], [9.161, 9.305, 2.558], [2.14, 0.949, 3.012], [4.369, 2.249, 4.474], [0.189, 10.29, 11.543], [6.186, 5.563, 11.835], [10.944, 14.284, 1.424], [9.534, 14.109, 9.93], [6.704, 3.111, 5.866], [14.029, 3.377, 7.545], [10.726, 6.161, 1.229], [6.685, 2.943, 12.844], [0.013, 5.896, 6.175], [3.497, 11.768, 2.82], [5.129, 14.156, 11.973], [6.291, 9.77, 1.92], [1.709, 8.915, 12.684], [14.156, 5.645, 14.431], [1.073, 7.205, 4.552], [8.428, 14.423, 13.311], [0.604, 3.367, 12.86], [9.346, 7.566, 8.017], [4.436, 6.85, 3.257], [2.523, 8.516, 5.872], [8.492, 4.874, 7.205]]}}, "run_times": ["melt and quench on a learned NEP in LAMMPS, and an anneal on PET-MAD-S 1.6, 6 runs (96 to 101 atoms): 1,195 to 1,603 s each on 4 vCPUs (AMD EPYC).", "r²SCAN+rVV10 relaxation in VASP, 6 runs (96 to 101 atoms): 426 to 4,192 s each on 16 vCPUs (AMD EPYC, Intel Xeon).", "r²SCAN response to a field in VASP, with no result: 213 s on 16 vCPUs (AMD EPYC).", "r²SCAN+rVV10 elastic constants in VASP, 6 runs (96 to 101 atoms): 764 to 1,962 s each on 16 vCPUs (AMD EPYC, Intel Xeon).", "HSE06 levels in VASP, 4 runs (96 to 101 atoms): 135 to 1,228 s each on 16 vCPUs (AMD EPYC, Intel Xeon).", "r²SCAN optical spectrum in VASP, 4 runs (96 to 101 atoms): 395 to 827 s each on 16 vCPUs (AMD EPYC).", "r²SCAN response to a field in VASP, 3 runs (99 to 101 atoms): 1,166 to 2,087 s each on 16 vCPUs (AMD EPYC, Intel Xeon).", "r²SCAN+rVV10 force constants in VASP, 3 runs (99 to 101 atoms): 440 to 1,199 s each on 16 vCPUs (AMD EPYC, Intel Xeon)."]}